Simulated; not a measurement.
{"formula": "SrRuO3", "space_group": "P6_3mc", "property": "Mössbauer parameters", "of": {"nucleus": "99Ru"}, "method": {"name": "r²SCAN", "program": "dft", "known_error": "In our tests its isomer shifts missed 11 measured ones by 0.06 mm/s on average, of a range of 1.9."}, "notes": ["The parameters are for atoms at rest. Velocities are for the γ ray of 89.4 keV. The coupling is eQVzz, for the excited level's tabulated quadrupole moment Q of +231 mb (Stone, IAEA, INDC(NDS)-0833, 2021).", "The hyperfine field rests on the calculated magnetic order, leaves out its orbital and dipolar parts, which can be as large, and isn't given as a value. In our tests on two oxides, with parallel spins, it was 0.9 and 2.9 times the measured one.", "The isomer shift is against Ru metal, from the density at the nucleus by a straight line that is fitted to the measured shifts of 11 sites. Four of those are complex ions, which we calculated in salts of our own choice. We haven't compared this nucleus's calculated couplings with measured ones.", "The gradients are those of the magnetic state, whose order, uneven filling of the orbitals or slight distortion can give a site a gradient or an asymmetry that the structure's symmetry forbids.", "The gradient at Ru depends on how its open d shell is filled, which spin–orbit coupling, left out here, can change. In our tests on four salts of Fe with nearly degenerate d orbitals, the splittings were mostly 1.6 to 3 times too large.", "A range runs over a site's atoms, which the magnetic state makes differ.", "The remaining notes are on the crystal's structure and ground state.", "r²SCAN can choose the wrong magnetic order, or give one to a crystal that really has none."], "caution": "The crystal's structure or ground state is in some doubt; see the notes after the results.", "values": {"sites": {"Ru": {"isomer_shift_mm_per_s": -0.22, "quadrupole_coupling_mm_per_s": {"from": 0.69, "to": 0.8}, "Vzz_1e21_V_per_m2": {"from": 8.9, "to": 10.3}, "asymmetry": 0, "Vzz_axis": "along c", "contact_hyperfine_field_T": null}}}, "structure": {"cell": {"a": 5.564, "c": 5.112}, "sites": [["Sr", "2b", "1/3", "2/3", 0], ["Ru", "2a", 0, 0, 0.1319], ["O", "6c", 0.1584, 0.8416, 0.3783]], "relaxed_in": "r²SCAN", "starting_structure": "a calculated one from the Alexandria database"}, "ground_state": {"method": "r²SCAN", "program": "dft", "energy_above_hull_meV_per_atom": 95, "magnetic_order": "antiferromagnetic"}, "notes_on_the_results": {"notes": ["At Ru the calculation gives a contact hyperfine field of size 14.3 to 16.4 T.", "By Löwdin's projections, Ru's d orbitals hold 6.38 electrons, and dxy + dx²−y² − (dxz + dyz)/2 − dz² is +0.40, with z along the axis of Vzz. These counts move charge from anions to cations, so they compare only between sites with like neighbours, and to about 0.03 electron. A positive imbalance makes Vzz more positive, but uneven p orbitals, which aren't counted, often outweigh it.", "The remaining notes are on the crystal's structure and ground state.", "The crystal lies 95 meV per atom above another structure of this formula, one from the Materials Project in space group Pnma.", "In its magnetic order, a distortion shifts atoms by up to 0.07 Å, which is averaged out in the structure that is given.", "Without a U, the gap in r²SCAN of a compound with moments on an open d shell can be several times too narrow.", "The ground state leaves out spin–orbit coupling, which is strong on Ru, and can change or remove the moments, and with them the order and any gap."]}, "run_times": {"this_property": ["r²SCAN single point with electric field gradients (20 atoms, 500 k-points, spin-polarised): 58 s on 16 vCPUs (AMD EPYC).", "r²SCAN single point (20 atoms, 500 k-points, spin-polarised): 51 s on 16 vCPUs (AMD EPYC).", "Together these used 29 vCPU-minutes."]}}